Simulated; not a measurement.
{"formula": "BaRhIrAs2", "space_group": "I-4m2", "property": "plasma frequency and Fermi velocity", "method": {"name": "r²SCAN", "program": "The DFT code and BoltzTraP2 26.3.1", "known_error": "In our tests on 28 metals, its plasma frequencies missed the measured ones by 13% in the median and were mostly too high, most of all in the magnets Fe and FeSn, at 1.7 and 2.6 times the measured."}, "notes": ["BoltzTraP2 interpolated the bands from 180 irreducible k-points. The sums over the Fermi surface are at 300 K, without spin–orbit coupling. The plasma frequency is Drude's, unscreened. All electrons are taken to have one mean free path λ, which isn't calculated. Correlations that make electrons heavier are left out."], "values": {"plasma_frequency_eV": 4.1, "rms_fermi_velocity_1e5_m_per_s": 5.17, "resistivity_times_mean_free_path_1e-16_ohm_m2": 16.0, "lowest_plasma_frequency_eV": 4.06, "highest_plasma_frequency_eV": 4.12, "resistivity_times_mean_free_path_along_best_axis_1e-16_ohm_m2": 15.8, "resistivity_times_mean_free_path_along_worst_axis_1e-16_ohm_m2": 16.4}, "structure": {"cell": {"a": 4.055, "c": 13.035}, "sites": [["Ba", "2a", 0, 0, 0], ["Rh", "2c", 0, 0.5, 0.25], ["Ir", "2d", 0, 0.5, 0.75], ["As", "4e", 0, 0, 0.3558]], "relaxed_in": "r²SCAN", "starting_structure": "a calculated one from the Alexandria database"}, "ground_state": {"method": "r²SCAN", "program": "dft", "energy_above_hull_meV_per_atom": 0, "magnetic_order": "none"}, "notes_on_the_results": {"notes": ["The plasma frequency is 4.12 eV in the ab plane and 4.06 along c, with a root mean square of 4.10. On their own k-mesh, these sums have 0.52 states per eV and atom at the Fermi level.", "The resistivity times λ is 15.8 × 10⁻¹⁶ Ω m² in the ab plane and 16.4 along c, with a harmonic mean of 16.0."]}, "run_times": {"this_property": ["r²SCAN single point with band energies, 3 runs (5 atoms, 400 k-points): from 21 s (bands at 87 k-points) to 30 s (bands at 180 k-points) on 4 vCPUs (AMD EPYC), summing to 76 s.", "BoltzTraP2, band interpolation and Boltzmann transport, 2 runs (5 atoms, 3 bands): 5 s (180 irreducible k-points) and 6 s (87 irreducible k-points) on 4 vCPUs (AMD EPYC).", "Together these used 5.8 vCPU-minutes."]}}